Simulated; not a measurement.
{"formula": "Ca3CuIrO6", "space_group": "C2/c", "property": "surface energy and band edges", "of": {"face": "(1 1 0)", "terminations": ["O, with Ca at 0.14 Å beneath it as cut", "CaO, with O at 0.17 Å beneath it as cut"]}, "method": {"name": "r²SCAN on a slab, with HSE06 for the band edges that are marked so", "program": "dft", "known_error": "Magnets with a gap are untested, and on ten faces of other crystals ionisation energies were on average 0.8 eV too low in r²SCAN and 0.4 eV off in HSE06, and up to 1.7 and 1.1 too low."}, "notes": ["The slab was started in the crystal's magnetic order, and no other was tried at the face.", "The moments are sizes, for each element's outermost atoms, however deep those lie. Each is within a sphere whose radius is about 0.4 of its atom's shortest bond, so a change in that bond at the face changes the value by that alone.", "The cut breaks 23.9 Ca–O (2.34 to 2.73 Å), 2.4 Cu–O (1.96 Å) and 2.4 Ir–O (2.00 Å) bonds per nm², for the two new faces together.", "The slab's two sides differ, so its energy and stress are their means, and any pair of numbers is in the order of the terminations.", "The slab's atoms weren't shaken in DFT, so any distortion that orders the orbitals at the face may have been missed. In our tests with a U on six faces whose ions have a choice of orbitals, shaking lowered two surface energies, by 12 and 23%.", "The slab is bare and stoichiometric. A learned potential (PET-OMat) chose its cut and starting positions, from which r²SCAN relaxed it, with its middle held. A reconstruction may have been missed.", "The remaining notes are on the crystal's structure and ground state.", "r²SCAN binds monovalent Cu in oxides too weakly against divalent Cu and the metal, by about 0.1 eV for each Cu atom in our test against measurement. So it makes Cu₂O unstable against CuO and Cu, though the real one is stable.", "The ground state's two gaps alone don't show whether spin–orbit coupling has inverted the bands.", "With spin–orbit coupling a gap in r²SCAN is usually too narrow, unless the bands are inverted, so it needn't be nearer the real one than the gap without.", "The magnetic orders were compared without spin–orbit coupling, which is strong on Ir, and can change which is lowest.", "r²SCAN can choose the wrong magnetic order, or give one to a crystal that really has none."], "caution": "Some of these results are doubtful; see the notes after them.", "structure": {"cell": {"a": 8.982, "b": 9.308, "c": 6.458, "beta": 89.89}, "sites": [["Ca", "4e", 0, 0.0994, 0.25], ["Ca", "8f", 0.1887, 0.4228, 0.3775], ["Cu", "4e", 0, 0.6836, 0.25], ["Ir", "4c", 0.25, 0.25, 0], ["O", "8f", 0.0541, 0.3482, 0.0426], ["O", "8f", 0.1428, 0.0685, 0.934], ["O", "8f", 0.2154, 0.3183, 0.7054]], "relaxed_in": "r²SCAN", "starting_structure": "a measured one from the Crystallography Open Database", "slab": {"atoms": 66, "thickness_A": 19.4, "surface_cell": {"a": 6.46, "b": 6.47, "gamma": 90.1}}}, "values": {"mean_surface_energy_J_per_m2": 1.2, "ionisation_energy_eV": [3.98, 3.74], "electron_affinity_eV": [3.66, 3.42], "ionisation_energy_hse06_eV": [4.56, 4.56], "electron_affinity_hse06_eV": [2.98, 2.97], "mean_tensile_surface_stress_averaged_over_directions_N_per_m": 0.2, "outer_atoms_move_out_from_slab_middle_A": [{"O": -0.16}, {"Ca": -0.27, "O": -0.15}], "moment_within_spheres_of_topmost_atoms_μB": [{"Cu": 0.04, "Ir": 0.72}, {"Cu": 0.6, "Ir": 0.43}], "their_moment_within_spheres_in_the_crystal_μB": [{"Cu": 0.6, "Ir": 0.44}, {"Cu": 0.6, "Ir": 0.44}]}, "ground_state": {"method": "r²SCAN", "program": "dft", "energy_above_hull_meV_per_atom": 38, "magnetic_order": "antiferromagnetic"}, "notes_on_the_results": {"notes": ["The values leave out spin–orbit coupling, which takes the crystal's gap from 0.32 to 0.19 eV, and can move both band edges. If it inverts the bands, the real face may have states that cross the gap.", "Another cut of this face gives 1.2 J/m², as the mean of its two sides.", "The remaining notes are on the crystal's structure and ground state.", "Without a U, the gap in r²SCAN of a compound with moments on an open d shell can be several times too narrow."]}, "run_times": {"this_property": ["The learned potential PET-OMat, first guess at the structure, which DFT may not use (22 atoms): 9 s on 4 vCPUs (AMD EPYC).", "The learned potential PET-OMat, screening and relaxations of candidate slabs, 3 runs (at most 96 atoms): from 97 s (1 face) to 13 min (15 faces) on 16 vCPUs (AMD EPYC), summing to 21 min.", "r²SCAN relaxation in a fixed cell, 8 runs (spin-polarised, cell with vacuum): from 2.5 min (44 atoms, 16 k-points, 6 steps) to 7.5 min (110 atoms, 12 k-points, 6 steps) on 16 vCPUs (AMD EPYC), summing to 32 min.", "r²SCAN single point, 19 runs (spin-polarised): from 52 s (66 atoms, 6 k-points, cell with vacuum) to 19 min (66 atoms, 81 k-points, cell with vacuum) on 16 vCPUs (AMD EPYC), summing to 71 min.", "r²SCAN single point with band energies, 6 runs (spin-polarised): from 16 s (22 atoms, 32 k-points, bands at 1 k-point) to 12 min (110 atoms, 20 k-points, bands at 20 k-points, cell with vacuum) on 16 vCPUs (AMD EPYC), summing to 34 min.", "HSE06 single point with band energies (22 atoms, 32 k-points, bands at 1 k-point, spin-polarised): 2.2 min on 16 vCPUs (AMD EPYC).", "HSE06 single point, 4 runs (spin-polarised, cell with vacuum): from 3.8 min (44 atoms, 9 k-points) to 9.2 min (66 atoms, 6 k-points) on 16 vCPUs (AMD EPYC), summing to 24 min.", "Together these used 49 vCPU-hours.", "These runs were for 4 cuts of its faces together."]}}